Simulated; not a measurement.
{"defect": "Al in place of Hf", "place": "10.7 Å from the electrode's outer plane at interface 1, in the monoclinic HfO₂", "stack": "monoclinic HfO₂(010) between TiN(001) electrodes", "series": ["Al in place of the oxide's cation, in a stack of monoclinic HfO₂(010) between TiN(001) electrodes, by its depth", "Impurities in place of the oxide's cation in the middle of the oxide, in a stack of monoclinic HfO₂(010) between TiN(001) electrodes, by the element", "Al in place of the oxide's cation in the middle of the oxide, for monoclinic HfO₂ between electrodes, by the electrode"], "model": "The clean cell has 288 atoms and an area of 107 Å², with sides of 10.6 and 10.7 Å. It repeats the electrode and the oxide with no vacuum, so it's a shorted capacitor with two interfaces, whose outer planes of metal are 21.5 Å apart. The electrode is 5 atomic planes of rock-salt TiN(001). It's strained by +2.5% and −3.0% in the plane, to fit the oxide, which has r²SCAN's lattice. The oxide has its exact formula, with no further oxygen for the electrode. From interface 1 to 2, its planes of 8 cations have 12, 12, 16, 16, 16, 16, 13 and 11 O atoms before, between and after them. The electrode has drawn O outwards, so that the oxide's outer layers are rebuilt and have O vacancies of their own. The learned potential PET-MAD annealed its faces from 2200 K, with springs that kept the electrode whole and the layers from mixing. r²SCAN took the lowest of 3 such stacks, tried 14 local disturbances on it (none of the last round lowered it by over 0.06 eV), and relaxed its atoms and period. It is one model, and a real interface has many structures. ", "method": "Plane-wave PAW DFT, with waves that fade out about a cutoff of 510 eV and end at 561, a shifted 2×2×1 k-mesh and 0.2 eV of Gaussian smearing, extrapolated to none. The meta-GGA r²SCAN and the screened hybrid HSE06 each relaxed all the atoms, and the meta-GGA LAK is a single point on r²SCAN's structures. Each functional's last run had a search for lower electronic states, and a free spin unless a note says otherwise. A hybrid gives the oxide the widest gap of these, and is the least suited to the metal. The learned potential PET-MAD relaxed 14 starts at this site. r²SCAN relaxed 4 of the resulting forms, and then the lowest with its ions moved as for a higher and a lower charge. HSE06 began from r²SCAN's lowest, from any near rival of another charge, and with those moves if a level lay near the Fermi level. Before r²SCAN's lowest form was chosen, another learned potential relaxed 64 distortions of the best so far, which gave no new form to try. The lattice is the clean stack's. Every formation energy includes r²SCAN's step to a 4×4×1 mesh, which is +0.01 eV. The oxide's band edges are its bulk's in the same functional, lined up by the potential at its inner atoms. The cell is neutral, so any charge on the defect comes from the electrodes, whose Fermi level sets it. Every value is for this cell's 9.4 × 10¹³ defects per cm², with no correction to a lone defect. Inside the oxide that density favours smaller charges, lowers a positive defect's levels and raises a negative one's. No value has vibrations or temperature.", "known_errors": "Against 10 measured barriers for electrons, in stacks with stoichiometric interfaces, HSE06 was 1.34 eV off on average (42% of their size), mostly too low. That failed our check, as it did no better between like cases than predicting no change. Against 8 measured barriers for electrons, in stacks with oxidised interfaces, HSE06 was 0.80 eV off on average (25% of their size), mostly too low. That failed our check, as it did no better between like cases than predicting no change. A defect's shift of the barrier had the measured sign in 9 of 9 cases in HSE06, as a median over sites, though 7 of those medians were under 0.1 eV. No formation energy or size of a shift was checked. Where this model's barriers differ from a real gate's, a defect inside the oxide can take another charge there, and its energy differs by about its charge times that. In r²SCAN, doubling the cell's area (at one k-point) lowered the formation energies of charged defects inside the oxide by 0.07 to 0.21 eV in HfO₂ (four cases, averaging 3.5% of their mean size) and by 0.4 to 0.5 eV in SiO₂ (three, 23%). It moved two in amorphous Al₂O₃ by −0.1 and +0.7 eV, the second of which had rebuilt the small cell's glass, and two at an interface by up to 0.06 eV. A harder search, from other random starts, agreed within 0.02 eV in 22 of 23 sampled cases, and lowered one O vacancy in a glass by 1.4 eV (23%). Both used only PET-MAD. Further starts from another learned potential lowered 5 of 50 cases by over 0.1 eV, by a median of 0.4 eV (19%) and up to 4.8, and the method says whether this case had those. No search annealed, so a lower form can still be missed, above all in a glass.", "notes": ["The clean oxide has filled states of its own in its gap, 0.6 eV under the Fermi level in r²SCAN."], "conventions": "A formation energy exchanges atoms with fcc Al and hcp Hf. A solid element has its r²SCAN structure and no spin, and a hybrid's energy for a metal is a doubtful zero. Edges and peaks count from the Fermi level, and the near atoms' places from the defect, with z rising through the oxide from interface 1 to 2. The barrier runs from the Fermi level to the oxide's conduction edge, and HSE06's is for its own relaxed stack. The bands' shift fades towards a far electrode because the two are shorted. A peak is one in the density of Kohn–Sham states on the oxide's atoms near the defect, between −5 and +2.8 eV, and isn't a charge transition level. An orbital of both spins that lay wholly on those atoms would count as two states. The defect's charge state counts from the clean site, and is inferred from the count of electrons, the spin and the electrode's gain of Bader electrons, where those agree. Other charge states are given if they were found within 0.7 eV in r²SCAN, or 0.35 in HSE06. The electrode's gain is a tenth to four fifths of the charge, since the oxide's polarisation offsets part of it, and its outer layer can take part.", "the_site_in_the_clean_stack_in_r²SCAN": [{"atom": "Hf204", "bonds_angstrom": ["O 2.04", "O 2.05", "O 2.13", "O 2.14", "O 2.15", "O 2.22", "O 2.26"], "bader_charge": 2.73}], "formation_energy_eV": {"HSE06": 1.62, "LAK": 1.55, "r²SCAN": 1.64}, "inferred_charge_state": {"HSE06": "−1", "LAK": "−1", "r²SCAN": "−1"}, "agreement_of_the_functionals": {"formation_energy": "the same sign in all, with a spread of 0.09 eV, or 6% of its mean size"}, "relaxed_structure": {"HSE06": {"bonds_angstrom": {"Al289": {"O212": 1.84, "O200": 1.93, "O188": 1.95, "O190": 2.04, "O216": 2.06, "O220": 2.1}}, "largest_move_of_a_host_atom_angstrom": {"within 5 Å": 0.36, "beyond": 0.15}, "near_atoms_angstrom": {"Al289": [0.0, 0.0, 0.0], "O212": [0.12, -1.54, 1.01], "O200": [-1.54, -0.91, -0.72], "O188": [1.07, -0.75, -1.45], "O190": [-0.91, 1.44, -1.12], "O216": [1.38, 1.0, 1.15], "O220": [-1.18, 0.95, 1.45], "O194": [1.8, 1.76, -1.35], "Hf208": [-1.58, -2.62, 0.36], "Hf183": [-2.41, 0.14, -2.22], "Hf205": [-2.36, 2.36, 0.33], "Hf226": [0.25, 2.34, 2.39], "O223": [-2.5, -1.6, 1.88], "Hf178": [0.26, 2.36, -2.63], "Hf184": [2.81, 0.21, -2.17], "O192": [-0.2, -3.47, -1.14], "O209": [-0.7, 3.48, 1.02]}}, "r²SCAN": {"bonds_angstrom": {"Al289": {"O212": 1.84, "O200": 1.94, "O188": 1.96, "O190": 2.04, "O216": 2.05, "O220": 2.08}}, "largest_move_of_a_host_atom_angstrom": {"within 5 Å": 0.36, "beyond": 0.15}}}, "electrons": {"HSE06": {"oxide_edges_nearest_the_defect_in_the_clean_stack_eV": {"valence": -4.62}, "those_edges_as_the_layer_of_defects_shifts_them_eV": {"valence": -4.28, "conduction": 1.4}, "peaks_that_it_adds_in_that_gap": "none found", "bader_electrons_gained_by_the_electrode": -0.48, "bader_charges": {"Al289": 2.59, "O212": -1.45, "O200": -1.44, "O188": -1.46, "O190": -1.48, "O216": -1.47, "O220": -1.45}, "their_changes_from_the_clean_stack": {"O212": -0.09, "O200": -0.07, "O188": -0.09, "O190": -0.07, "O216": -0.06, "O220": -0.04}, "spin_on_the_near_atoms_muB": 0.0, "shift_of_the_oxide's_bands_eV_by_distance_from_that_interface": {"5 Å": 0.19, "8 Å": 0.29, "11 Å": 0.33, "15 Å": 0.24, "17 Å": 0.15}}, "LAK": {"oxide_edges_nearest_the_defect_in_the_clean_stack_eV": {"valence": -3.95}, "those_edges_as_the_layer_of_defects_shifts_them_eV": {"valence": -3.6, "conduction": 1.2}, "peaks_that_it_adds_in_that_gap": "none found", "bader_electrons_gained_by_the_electrode": -0.47, "bader_charges": {"Al289": 2.6, "O212": -1.46, "O200": -1.44, "O188": -1.46, "O190": -1.48, "O216": -1.48, "O220": -1.46}, "their_changes_from_the_clean_stack": {"O212": -0.09, "O200": -0.07, "O188": -0.09, "O190": -0.07, "O216": -0.07, "O220": -0.04}, "spin_on_the_near_atoms_muB": 0.0, "shift_of_the_oxide's_bands_eV_by_distance_from_that_interface": {"5 Å": 0.19, "8 Å": 0.29, "11 Å": 0.33, "15 Å": 0.25, "17 Å": 0.16}}, "r²SCAN": {"oxide_edges_nearest_the_defect_in_the_clean_stack_eV": {"valence": -3.8}, "those_edges_as_the_layer_of_defects_shifts_them_eV": {"valence": -3.47, "conduction": 1.11}, "peaks_that_it_adds_in_that_gap": "none found", "bader_electrons_gained_by_the_electrode": -0.45, "bader_charges": {"Al289": 2.6, "O212": -1.43, "O200": -1.42, "O188": -1.44, "O190": -1.47, "O216": -1.46, "O220": -1.44}, "their_changes_from_the_clean_stack": {"O212": -0.1, "O200": -0.08, "O188": -0.1, "O190": -0.08, "O216": -0.07, "O220": -0.05}, "spin_on_the_near_atoms_muB": 0.0, "shift_of_the_oxide's_bands_eV_by_distance_from_that_interface": {"5 Å": 0.18, "8 Å": 0.28, "11 Å": 0.32, "15 Å": 0.23, "17 Å": 0.15}}}, "run_times": ["search of the defect's forms with the learned potential PET-MAD (288 atoms): 251 s on 16 vCPUs (AMD EPYC).", "relaxation with r²SCAN (288 atoms): 193 s on 16 vCPUs (AMD EPYC).", "single point with r²SCAN, 4 runs (288 atoms): 371 to 1,867 s each on 32 vCPUs (AMD EPYC, Intel Xeon).", "relaxation with r²SCAN, 6 runs (288 atoms): 627 to 1,278 s each on 32 vCPUs (AMD EPYC, Intel Xeon).", "relaxations with a learned potential, and not DFT (288 atoms): 12 s on one shared H100.", "single point with HSE06, 3 runs (288 atoms): 215 to 254 s each on one H200.", "relaxation with HSE06, 2 runs (288 atoms): 38 to 48 s each on one H200.", "single point with LAK, 2 runs (288 atoms): 1,003 to 1,118 s each on 32 vCPUs (AMD EPYC, Intel Xeon)."]}